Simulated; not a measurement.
{"formula": "Ti6Pb2O", "space_group": "P-3m1", "property": "Bader charges", "method": {"name": "r²SCAN, with Bader's analysis of the density", "program": "our DFT code", "known_error": "In our tests on over 100 crystals, our DFT code's and VASP's mean charges of an element differed by 0.01 e in the median, and by about 0.3 e at most, in perchlorates, where our DFT code's match a calculation with all the electrons."}, "notes": ["A Bader charge is not an oxidation state: in a salt it's usually smaller, and in an alloy it also counts how the atoms share the space.", "Our own script averages the atoms' charges, and gives any maximum of the density on a bond between two like atoms of a non-metal or metalloid to those atoms.", "Electrons between the atoms, as in an electride, count as an atom's unless the density has a maximum there.", "The values leave out spin–orbit coupling."], "caution": "The crystal's structure or ground state is in some doubt; see the notes after the results.", "values": {"mean_charges_e": {"Ti": 0.79, "Pb": -1.6, "O": -1.52}, "mean_basin_volumes_Å3": {"Ti": 13.4, "Pb": 29.5, "O": 10.1}}, "structure": {"cell": {"a": 5.992, "c": 4.808}, "sites": [["Ti", "6i", 0.1612, 0.8388, 0.2655], ["Pb", "2d", "1/3", "2/3", 0.7626], ["O", "1a", 0, 0, 0]], "relaxed_in": "r²SCAN", "starting_structure": "a calculated one from the Open Quantum Materials Database"}, "ground_state": {"method": "r²SCAN", "program": "our DFT code", "energy_above_hull_meV_per_atom": 0, "magnetic_order": "antiferromagnetic", "kind_of_order_is_decided_in_this_method": false}, "notes_on_the_results": {"notes": ["The remaining notes are on the crystal's structure and ground state.", "The magnetic order is undecided, since the lowest states are too close to rank with confidence. DFT often gives a metal weak moments that the real one lacks, so this one's may not be real.", "In its magnetic order, a distortion strains the crystal by up to 0.4% and shifts atoms by up to 0.03 Å, which is averaged out in the structure that is given."]}, "run_times": {"this_property": ["Our DFT code, r²SCAN single point with Bader charges (9 atoms, 576 k-points, spin-polarised): 98 s on 16 vCPUs (AMD EPYC)."]}}